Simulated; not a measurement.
{"formula": "Mn3FeRh12", "space_group": "P4/mmm", "property": "relaxed structure and formation energy", "method": {"name": "r²SCAN", "program": "dft", "known_error": "On magnetic metals in our tests, it missed measured formation enthalpies by 0.08 eV per atom and volumes by 2% on average. Its competing phases and elements may have used any of our builds. Put on one zero, their energies agreed within 0.13 meV per atom in nine of ten, but about one magnetic run in fifty ended in another state."}, "notes": ["A learned potential took the relaxation's first steps, and DFT finished it. No distortion of lower symmetry was looked for, except any that an order of spins or orbitals brings, so the crystal may be unstable against one.", "The hull is built from a list of measured and predicted phases of these elements, in the same method. Most of those were relaxed by a learned potential and then loosely by DFT, which in a few left the potential's cell as it was.", "In our tests the cohesive energies of 22 transition metals missed by 0.4 eV per atom on average, and a compound carries its elements' errors in proportion.", "The states at the Fermi level are averaged over about 0.1 eV.", "A label such as Mn1 counts that element's sites, in the structure's order.", "The formation energy is relative to antiferromagnetic δ-Mn (lower in r²SCAN than its usual form), ferromagnetic bcc Fe and fcc Rh.", "Our list of phases has no other structure of this formula, so none was compared.", "r²SCAN puts the magnetic metals Cr, Fe and Co too low in energy beside many of their compounds, so one that has been made can seem unstable, most of all where that element is among its competing phases. In our tests, the formation energies of CoSb, Co₂P, Zr₂Co, HfCo₂, FeGe, FeSi and Cr₃Si lay about 0.1 to 0.2 eV per atom above measured ones, but those of Pt's alloys with Cr or Fe (CrPt₃, FePt, FePt₃ and Fe₃Pt) lay about as far below.", "r²SCAN can give a metal moments that are too large, or that the real one lacks, and can choose the wrong order."], "structure": {"cell": {"a": 3.788, "c": 15.225}, "sites": [["Mn", "1a", 0, 0, 0], ["Mn", "2g", 0, 0, 0.251], ["Fe", "1b", 0, 0, 0.5], ["Rh", "1c", 0.5, 0.5, 0], ["Rh", "1d", 0.5, 0.5, 0.5], ["Rh", "2h", 0.5, 0.5, 0.251], ["Rh", "4i", 0, 0.5, 0.1256], ["Rh", "4i", 0, 0.5, 0.3771]], "relaxed_in": "r²SCAN", "before_relaxation": {"source": "a calculated one from the Alexandria database", "space_group": "P4/mmm", "cell": {"a": 3.808, "c": 15.197}, "sites": [["Mn", "1a", 0, 0, 0], ["Mn", "2g", 0, 0, 0.2492], ["Fe", "1b", 0, 0, 0.5], ["Rh", "1c", 0.5, 0.5, 0], ["Rh", "1d", 0.5, 0.5, 0.5], ["Rh", "2h", 0.5, 0.5, 0.2502], ["Rh", "4i", 0, 0.5, 0.1251], ["Rh", "4i", 0, 0.5, 0.3754]]}}, "values": {"formation_energy_eV_per_atom": -0.194, "energy_above_hull_meV_per_atom": 18, "cohesive_energy_eV_per_atom": 5.17, "band_gap_eV": 0.0, "states_at_fermi_level_per_eV_per_atom": 0.95, "unenhanced_sommerfeld_coefficient_mJ_per_K2_per_mol_of_atoms": 2.24, "density_g_per_cm3": 11.06, "volume_Å3_per_atom": 13.65, "magnetic_order": "ferrimagnetic", "kind_of_order_is_decided_in_this_method": true, "net_moment_μB_per_formula_unit": 0.61, "dimensions_of_bonding": 3, "is_polar": false, "nearest_neighbours_Å": {"Fe–Rh": 2.66, "Rh–Rh": 2.66, "Mn–Rh": 2.68}, "neighbours": {"Mn1 and Mn2": "12 Rh at 2.68 to 2.70 Å [cuboctahedron]", "Fe": "12 Rh (8 at 2.66 and 4 at 2.68 Å) [cuboctahedron]", "Rh1, Rh3 and Rh4": "4 Mn at 2.68 to 2.69 Å and 8 Rh at 2.68 to 2.70 Å [cuboctahedron]", "Rh2": "8 Rh at 2.66 Å and 4 Fe at 2.68 Å [cuboctahedron]", "Rh5": "2 Fe at 2.66 Å, 8 Rh (2 at 2.66, 4 at 2.68 and 2 at 2.70 Å) and 2 Mn at 2.70 Å [cuboctahedron]"}, "shortest_distances_of_other_pairs_Å": {"Mn–Mn": 3.79, "Fe–Fe": 3.79, "Mn–Fe": 3.79}, "lowest_mixture_of_other_formulas": [{"formula": "MnRh7", "space_group": "Fm-3m", "share_of_atoms": 0.667, "formation_energy_eV_per_atom": -0.129, "structure_is_by_analogy": true}, {"formula": "MnFeRh2", "space_group": "P4/mmm", "share_of_atoms": 0.208, "formation_energy_eV_per_atom": -0.363, "structure_is_by_analogy": true}, {"formula": "Mn5FeRh6", "space_group": "Immm", "share_of_atoms": 0.125, "formation_energy_eV_per_atom": -0.405, "structure_is_by_analogy": true}], "energy_above_that_mixture_meV_per_atom": 18}, "run_times": {"relaxation_and_ground_state": ["The learned potential PET-OMat, first guess at the structure, which DFT may not use (16 atoms): 8 s on 4 vCPUs (Intel Xeon).", "r²SCAN single point, 2 runs (16 atoms, spin-polarised): 35 s (50 k-points) and 42 s (200 k-points, light settings) on 4 vCPUs (Intel Xeon).", "r²SCAN single point, 16 runs (spin-polarised): from 12 s (16 atoms, 243 k-points, light settings) to 50 s (16 atoms, 972 k-points) on 16 vCPUs, summing to 7.2 min.", "r²SCAN relaxation, 3 runs (16 atoms, spin-polarised): from 9 s (196 k-points, 5 steps) to 51 s (972 k-points, 4 steps) on 16 vCPUs, summing to 86 s.", "r²SCAN single point with band energies (16 atoms, 972 k-points, bands at 111 k-points, spin-polarised): 53 s on 16 vCPUs (Intel Xeon).", "Together these used 2.6 vCPU-hours."]}}